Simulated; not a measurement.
{"formula": "ZrCo3B2", "space_group": "P6/mmm", "property": "relaxed structure and formation energy", "method": {"name": "r²SCAN", "program": "dft", "known_error": "On alloys and other crystals with few anions or none in our tests, it missed measured formation enthalpies by 0.05 eV per atom and volumes by 1.5% on average. Its competing phases and elements may have used one too. Put on one zero, their energies agreed within 0.13 meV per atom in nine of ten, but about one magnetic run in fifty ended in another state."}, "notes": ["A learned potential took the relaxation's first steps, and DFT finished it. No distortion of lower symmetry was looked for, except any that an order of spins or orbitals brings, so the crystal may be unstable against one.", "The hull is built from a list of measured and predicted phases of these elements, in the same method. Most of those were relaxed by a learned potential and then loosely by DFT, which in a few left the potential's cell as it was.", "In our tests the cohesive energies of 22 transition metals missed by 0.4 eV per atom on average, and a compound carries its elements' errors in proportion.", "The states at the Fermi level are averaged over about 0.1 eV.", "The formation energy is relative to ω-Zr (lower in r²SCAN than its usual form), ferromagnetic fcc Co (lower in r²SCAN than its usual form) and α-rhombohedral B.", "A real form can lie above another if it is made at high pressure or temperature. DFT can also misrank two forms, as r²SCAN puts rutile above anatase, and hcp Co above bcc.", "r²SCAN puts the magnetic metals Cr, Fe and Co too low in energy beside many of their compounds, so one that has been made can seem unstable, most of all where that element is among its competing phases. In our tests, the formation energies of CoSb, Co₂P, Zr₂Co, HfCo₂, FeGe, FeSi and Cr₃Si lay about 0.1 to 0.2 eV per atom above measured ones, but those of Pt's alloys with Cr or Fe (CrPt₃, FePt, FePt₃ and Fe₃Pt) lay about as far below."], "values": {"formation_energy_eV_per_atom": -0.475, "energy_above_hull_meV_per_atom": 57, "cohesive_energy_eV_per_atom": 5.85, "band_gap_eV": 0.0, "states_at_fermi_level_per_eV_per_atom": 0.49, "unenhanced_sommerfeld_coefficient_mJ_per_K2_per_mol_of_atoms": 1.15, "density_g_per_cm3": 7.9, "volume_Å3_per_atom": 10.14, "magnetic_order": "none", "dimensions_of_bonding": 3, "is_polar": false, "nearest_neighbours_Å": {"Co–B": 2.05, "Zr–B": 2.79}, "neighbours": {"Zr": "6 B at 2.79 Å, 12 Co at 2.85 Å and 2 Zr at 3.01 Å", "Co": "4 B at 2.05 Å, 4 Co at 2.42 Å and 4 Zr at 2.85 Å", "B": "6 Co at 2.05 Å and 3 Zr at 2.79 Å [BCo₆Zr₃ tricapped trigonal prism]"}, "lowest_mixture_of_other_formulas": [{"formula": "ZrB2", "space_group": "P6/mmm", "share_of_atoms": 0.5, "formation_energy_eV_per_atom": -1.063, "structure_is_from": "the Materials Project"}, {"formula": "Co", "share_of_atoms": 0.5}], "energy_above_that_mixture_meV_per_atom": 57}, "measured": ["Measured: volume 10.39 Å³/atom (diffraction)."], "structure": {"cell": {"a": 4.834, "c": 3.008}, "sites": [["Zr", "1a", 0, 0, 0], ["Co", "3g", 0.5, 0, 0.5], ["B", "2c", "1/3", "2/3", 0]], "relaxed_in": "r²SCAN", "before_relaxation": {"source": "a calculated one from the Materials Project", "space_group": "P6/mmm", "cell": {"a": 4.829, "c": 3.014}, "sites": [["Zr", "1a", 0, 0, 0], ["Co", "3g", 0.5, 0, 0.5], ["B", "2c", "1/3", "2/3", 0]]}}, "notes_on_the_results": {"notes": ["Another structure of this formula, one from the Materials Project in space group R-3m, lies 10 meV per atom below the crystal. That structure has a formation energy of −0.484 eV per atom and 10.0 Å³ per atom, and is listed with 18 atoms in its primitive cell. On its own mesh of k-points, that structure's gap is zero in r²SCAN. The Materials Project or the COD lists a sample in that space group.", "The relaxed crystal is itself among the listed phases, one from the Materials Project, and the Materials Project or the COD lists a sample in its space group.", "No lower state came from starting with parallel or opposed spins."]}, "run_times": {"relaxation_and_ground_state": ["r²SCAN single point, 8 runs: from 6 s (6 atoms, 768 k-points, light settings) to 16 s (12 atoms, 384 k-points, spin-polarised, light settings) on 4 vCPUs (AMD EPYC), summing to 76 s.", "r²SCAN single point, 3 runs (12 atoms, 384 k-points, spin-polarised, light settings): 10 to 18 s each on 16 vCPUs (AMD EPYC), summing to 43 s.", "r²SCAN relaxation, 2 runs (6 atoms, 6 steps): 11 s (768 k-points) and 13 s (1,600 k-points) on 4 vCPUs (AMD EPYC).", "r²SCAN single point with band energies (6 atoms, 832 k-points, bands at 296 k-points): 11 s on 4 vCPUs (AMD EPYC).", "Together these used 19 vCPU-minutes."]}}